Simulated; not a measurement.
{"formula": "CuNb2O6", "space_group": "Pbcn", "property": "refractive index and optical absorption", "method": {"name": "r²SCAN by independent particles, moved to HSE06's gap, without excitons, local fields, phonons or spin–orbit coupling", "program": "dft", "known_error": "We have no test on magnets, and in our tests on 54 other crystals with direct gaps over 1.2 eV, it missed the refractive index measured below the gap by 3% on average."}, "notes": ["The onsets share the error of HSE06's gap. In our tests on nine magnetic oxides of copper, HSE06's gap was always wider than the measured one, by 1.4 eV on average.", "Coordinates of k are in the reciprocal axes of the conventional cell.", "The remaining notes are on the crystal's structure and ground state.", "r²SCAN can choose the wrong magnetic order, or give one to a crystal that really has none."], "caution": "Some of these results are doubtful; see the notes after them.", "values": {"refractive_index_at_long_wavelengths": 2.17, "electronic_permittivity": 4.73, "refractive_index_at_589_nm": 2.23, "refractive_index_at_589_nm_by_polarisation": {"along a": 2.26, "along b": 2.23, "along c": 2.19}, "birefringence_at_long_wavelengths": 0.06, "birefringence_at_589_nm": 0.07, "abbe_number": 32, "onset_of_direct_absorption_at_1_per_μm_eV": 3.95, "onset_above_band_gap_eV": 0.17, "onset_of_direct_absorption_at_10_per_μm_eV": 4.41, "direct_absorption_at_589_nm_per_μm": 0, "efficiency_of_an_ideal_solar_cell_0.5_μm_thick_by_direct_absorption_percent": 0.0}, "structure": {"cell": {"a": 14.133, "b": 5.605, "c": 5.138}, "sites": [["Cu", "4c", 0, 0.1694, 0.25], ["Nb", "8d", 0.1594, 0.3151, 0.7106], ["O", "8d", 0.0843, 0.09, 0.8449], ["O", "8d", 0.0919, 0.399, 0.3918], ["O", "8d", 0.2408, 0.3687, 0.0366]], "relaxed_in": "r²SCAN", "starting_structure": "a measured one from the Crystallography Open Database"}, "ground_state": {"method": "r²SCAN", "program": "dft", "energy_above_hull_meV_per_atom": 6, "magnetic_order": "antiferromagnetic"}, "notes_on_the_results": {"notes": ["Every transition is moved up by 2.51 eV, which makes the least direct gap 3.92 eV, as in HSE06. The band gap in HSE06 is 3.79 eV, and without phonons nothing is absorbed between the two.", "The transition across r²SCAN's least direct gap, at the zone-boundary point k = (0, 0, 0.5), is weak: its Kane energy 2|p|²/m is 0.02 eV, as a mean over polarisations (0.07 along a, 0.00 along b and 0.00 along c). The first transition at that point whose mean Kane energy is 1 eV or more lies 2.66 eV higher.", "The polarisations' onsets lie close together: their spread, from where one reaches 1 per μm to where all do, is 0.06 eV.", "Up to 11 eV, the mean ε₂, smoothed, has peaks of 0.70 at 4.4 eV, 6.9 at 7.1 eV and 7.5 at 7.8 eV.", "The shift exceeds the gap that it corrects, so the strength of the absorption near the edge is uncertain. Where that absorption is strong, the index is uncertain too, even at long wavelengths. In a magnet one shift for all transitions is crude, and those within an ion's own shell, which colour many such crystals, are missing.", "The remaining notes are on the crystal's structure and ground state.", "Without a U, the gap in r²SCAN of a compound with moments on an open d shell can be several times too narrow."]}, "run_times": {"this_property": ["HSE06 single point with band energies (36 atoms, 18 k-points, bands at 2 k-points, spin-polarised): 12 min on 16 vCPUs (AMD EPYC).", "r²SCAN single point with independent-particle optics, 2 runs (36 atoms, 100 k-points, spin-polarised): 2.1 min (1 k-point for the optics, 85 empty bands) and 19 min (134 empty bands) on 16 vCPUs.", "Together these used 8.9 vCPU-hours."]}}